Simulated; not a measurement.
{"formula": "Ba3Sr4Au2", "space_group": "C2/m", "property": "magnetic moments under pressure", "method": {"name": "r²SCAN, from cells of slightly less and more volume with the shape and atoms relaxed, at 0 K", "program": "dft", "known_error": "In our tests of r²SCAN on three strongly magnetic metals, the net moment's fall with pressure was within 12% of the measured one in two of them, but three times too small in YFe₂, and in 29 crystals whose d ln m/d ln V was 1 or more, another meta-GGA found no magnetic order in half, and typically differed by a factor of two in the rest."}, "notes": ["The values leave out spin–orbit coupling.", "The remaining notes are on the crystal's structure and ground state.", "r²SCAN can give a metal moments that are too large, or that the real one lacks, and can choose the wrong order."], "caution": "Some of these results are doubtful; see the notes after them.", "values": {"log_moment_slope_with_log_volume": null, "hydrostatic_bulk_modulus_GPa": null}, "structure": {"cell": {"a": 21.373, "b": 4.546, "c": 10.861, "beta": 117.44}, "sites": [["Ba", "2a", 0, 0, 0], ["Ba", "4i", 0.3594, 0, 0.176], ["Sr", "4i", 0.0727, 0, 0.4282], ["Sr", "4i", 0.2927, 0, 0.6941], ["Au", "4i", 0.3195, 0, 0.4295]], "relaxed_in": "r²SCAN", "starting_structure": "a calculated one from the Alexandria database"}, "ground_state": {"method": "r²SCAN", "program": "dft", "energy_above_hull_meV_per_atom": 44, "magnetic_order": "ferromagnetic", "kind_of_order_is_decided_in_this_method": false}, "notes_on_the_results": {"notes": ["Under pressure the cell's shape doesn't follow smoothly, so the numbers that follow may be far off, and don't count as results. With 2% less and more volume (steps of 0.02 in ln V), and the shape and atoms relaxed, in the same magnetic order, the pressure changes by +0.25 and −0.22 GPa, which is a bulk modulus of 11.6 GPa. Each 1% of volume changes a by 0.22%, b by 0.40% and c by 0.34%, and the angles too. The integral of the spin density's size, which is 0.36 μB per atom, changes by +0.60% when squeezed and by −3.63% when stretched. Those make no single slope, as where the spin state changes. The squeezed side alone gives a d ln m/d ln V of −0.30 and the stretched side −1.82, and neither counts as a result.", "Its elastic constants didn't settle whether the structure is mechanically stable, and these results are for it with its symmetry kept.", "The remaining notes are on the crystal's structure and ground state.", "The magnetic order is undecided, since no order with opposed spins was tried."]}, "run_times": {"this_property": ["r²SCAN relaxation in a fixed cell, 9 runs (9 atoms, 225 k-points, spin-polarised): from 73 s to 3.8 min (both of those: 3 steps) on 16 vCPUs, summing to 26 min."]}}